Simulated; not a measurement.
{"series": "Loss of Et from TiEtₙ as a radical, in the gas", "what_changes": "the number of ligands, n", "about": "These values are gathered from the members' own records, and the series may have further members that aren't given here. A pair of members is compared in the methods that have both. The methods disagree on it if two put it in opposite orders, each by more than any stated margin, and it's otherwise too close to tell if one is within that margin. Signs are counted likewise. A percentage is null where the mean size is within the margin. Agreement between methods doesn't show that they're right.", "quantities": [{"quantity": "the reaction's enthalpy at 298 K, in kJ/mol", "methods_and_checks": ["Single points, in Gaussian bases, on PBE0-D3(BJ) structures, with shared vibrational and spin–orbit terms. CCSD(T) is in a triple-zeta basis, with MP2's correction to quadruple zeta. A member may never have been made. The check that follows covers only the members that are marked as within it. On 30 measured transition metals' bond enthalpies (nearly all to F, Cl or methyl, and none of them to Zr or Hf), ωB97M-V is off by a mean of 18 kJ/mol (4.8%), and passes the marks that were set beforehand."], "members": [{"member": "TiEt4", "note": "It's within the check.", "ωB97M-V": 244.9, "PBE0-D3(BJ)": 240.2, "r²SCAN-D4": 241.5, "ωB97M(2)": 255.9, "CCSD(T)": 261.6}, {"member": "TiEt3", "note": "It's within the check.", "ωB97M-V": 241.9, "PBE0-D3(BJ)": 233.9, "r²SCAN-D4": 225.2, "ωB97M(2)": 248.1, "CCSD(T)": 254.3}, {"member": "TiEt2", "note": "It's within the check. In ωB97M-V the doublet of TiEt is only 17 kJ/mol higher, which is too little to be sure of its spin.", "ωB97M-V": 239.9, "PBE0-D3(BJ)": 233.7, "r²SCAN-D4": 236.5, "ωB97M(2)": 245.0, "CCSD(T)": 259.8}, {"member": "TiEt", "note": "It's within the check. In ωB97M-V the doublet of TiEt is only 17 kJ/mol higher, which is too little to be sure of its spin. The methods disagree on the spin of Ti: the quintet is lower in r²SCAN-D4. Every value is for the triplet.", "ωB97M-V": 179.6, "PBE0-D3(BJ)": 217.7, "r²SCAN-D4": 237.7, "ωB97M(2)": 178.8, "CCSD(T)": 172.6}], "agreement": {"margin": 4.0, "all methods": {"on_each_member's_sign": {"agree": 4, "disagree": 0}, "on_each_pair's_order": {"agree": 0, "disagree": 1, "too_close_to_tell": 5}}, "PBE0-D3(BJ) against ωB97M-V": {"on_each_member's_sign": {"agree": 4, "disagree": 0}, "on_each_pair's_order": {"agree": 4, "disagree": 0, "too_close_to_tell": 2}, "mean_difference": 4.8, "mean_absolute_difference_as_percent_of_the_mean_size": 6.3, "mean_absolute_difference_in_changes_between_members_as_percent_of_their_mean_size": 70.6}, "r²SCAN-D4 against ωB97M-V": {"on_each_member's_sign": {"agree": 4, "disagree": 0}, "on_each_pair's_order": {"agree": 1, "disagree": 1, "too_close_to_tell": 4}, "mean_difference": 8.65, "mean_absolute_difference_as_percent_of_the_mean_size": 9.0, "mean_absolute_difference_in_changes_between_members_as_percent_of_their_mean_size": 113.4}, "ωB97M(2) against ωB97M-V": {"on_each_member's_sign": {"agree": 4, "disagree": 0}, "on_each_pair's_order": {"agree": 4, "disagree": 0, "too_close_to_tell": 2}, "mean_difference": 5.38, "mean_absolute_difference_as_percent_of_the_mean_size": 2.5, "mean_absolute_difference_in_changes_between_members_as_percent_of_their_mean_size": 18.4}, "CCSD(T) against ωB97M-V": {"on_each_member's_sign": {"agree": 4, "disagree": 0}, "on_each_pair's_order": {"agree": 3, "disagree": 0, "too_close_to_tell": 3}, "mean_difference": 10.5, "mean_absolute_difference_as_percent_of_the_mean_size": 6.2, "mean_absolute_difference_in_changes_between_members_as_percent_of_their_mean_size": 43.0}}}, {"quantity": "the length of the bond that breaks, in Å", "methods_and_checks": ["Relaxed in PBE0-D3(BJ), in the DFT code. On 33 measured gas-phase bond lengths, PBE0-D3(BJ) is off by a mean of 0.009 Å (0.5%), and passes the marks that were set beforehand."], "members": [{"member": "TiEt4", "PBE0-D3(BJ)": 2.074}, {"member": "TiEt3", "PBE0-D3(BJ)": 2.09}, {"member": "TiEt2", "PBE0-D3(BJ)": 2.09}, {"member": "TiEt", "PBE0-D3(BJ)": 2.111}]}]}